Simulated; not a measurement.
{"formula": "MnP4O12", "space_group": "C2/c", "property": "magnetic ground state among collinear orders", "method": {"name": "r²SCAN+U (U = 1.7 eV on Mn)", "program": "dft", "known_error": "On oxides and halides with a U in our tests, it told rightly whether a magnet has a net moment or is an antiferromagnet in 158 of 184, missed measured ordered moments by 0.3 μB on average, and gave an order to 10 of 11 that really have none. Its competing phases and elements may have used any of our builds. Put on one zero, their energies agreed within 0.13 meV per atom in nine of ten, but about one magnetic run in fifty ended in another state."}, "notes": ["The moments are spins alone, and a site's is that within a sphere whose radius is about 0.4 of its atom's shortest bond.", "In our tests on oxides, the gap in r²SCAN with a U missed measured ones by 0.5 eV on average, and was about as often too wide as too narrow."], "caution": "Some of these results are doubtful; see the notes after them.", "values": {"magnetic_order": "antiferromagnetic", "kind_of_order_is_decided_in_this_method": true, "net_moment_μB_per_formula_unit": 0.0, "site_moments_μB": {"Mn": [2.58, -2.58]}, "list_of_orders": [{"order": "the ground state's order (spins opposed in all of the Mn–Mn pairs at 5.64 Å, all at 6.23 Å and none at 7.09 Å)", "energy_meV_per_magnetic_atom": -1.1}, {"order": "spins opposed in none of the Mn–Mn pairs at 5.64 Å, all at 6.23 Å and all at 7.09 Å", "energy_meV_per_magnetic_atom": -0.5}, {"order": "spins opposed in half of the Mn–Mn pairs at 5.64 Å, half at 6.23 Å and none at 7.09 Å", "energy_meV_per_magnetic_atom": -0.5}, {"order": "spins opposed in half of the Mn–Mn pairs at 5.64 Å, half at 6.23 Å and all at 7.09 Å", "energy_meV_per_magnetic_atom": -0.2}, {"order": "parallel spins", "energy_meV_per_magnetic_atom": 0}]}, "structure": {"cell": {"a": 11.639, "b": 8.092, "c": 9.482, "beta": 116.45}, "sites": [["Mn", "4c", 0.25, 0.25, 0], ["P", "8f", 0.0031, 0.2424, 0.4695], ["P", "8f", 0.1863, 0.0069, 0.6976], ["O", "8f", 0.0253, 0.3922, 0.4035], ["O", "8f", 0.0647, 0.1003, 0.1654], ["O", "8f", 0.0726, 0.2315, 0.9328], ["O", "8f", 0.1387, 0.1536, 0.5765], ["O", "8f", 0.2192, 0.4035, 0.8342], ["O", "8f", 0.2412, 0.0715, 0.8631]], "relaxed_in": "r²SCAN+U (U = 1.7 eV on Mn)", "starting_structure": "a calculated one from the Alexandria database"}, "ground_state": {"method": "r²SCAN+U", "program": "dft", "energy_above_hull_meV_per_atom": 65}, "notes_on_the_results": {"notes": ["By their coarse meshes of k-points, the list's energies can be several meV off.", "The crystal's relaxation began in space group P-1 with 34 atoms in the primitive cell, and ended within 0.03 Å of the higher symmetry of space group C2/c.", "Another structure of this formula, one from the Materials Project in space group Pbcn, lies 33 meV per atom below the crystal.", "Spins are opposed in all of the Mn–Mn pairs at 5.64 Å and in all at 6.23 Å. The spins form alternating (001) layers, 4.2 Å apart.", "This is the lowest state found from 17 collinear starts. The list's distances and energies, per Mn, are from rougher runs with fewer k-points, on the structure relaxed from parallel spins. With the two compared states relaxed and with the full k-points, this state lies 1.1 meV per Mn below parallel spins. The list leaves out further states, from +0.2 up."]}}